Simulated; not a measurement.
{"material": "amorphous Zr₇₇Zn₁₃Nb₅Te₅ oxide", "nominal_atomic_percent": {"Nb": 1.73, "O": 65.46, "Te": 1.73, "Zn": 4.49, "Zr": 26.6}, "how_its_cells_were_made": "The learned potential PET-MAD-S 1.6 cooled 6 melts of about 100 atoms (starting temperature 3600 to 4300 K) at 80 to 94 K/ps, with its pressure corrected to DFT's, to 45% of their starting temperature, and then to 300 K in a few ps. VASP, in r²SCAN+rVV10 without spin, then relaxed each glass's atoms and volume at 0 K. Springs kept the hot anions from pairing. So fast a quench leaves more disorder than a real glass has, and the composition may really crystallise or unmix.", "cell": "Number 6 of 6. One cell's values scatter about the glass's.", "atoms_in_the_cell": {"Nb": 2, "O": 65, "Te": 2, "Zn": 4, "Zr": 26}, "structure": {"method": "A learned potential's quench, last relaxed in r²SCAN+rVV10 by our DFT code.", "cubic_cell_side_angstrom": 10.714, "positions_angstrom": {"Nb": [[9.33, 2.14, 0.44], [5.92, 5.11, 4.49]], "O": [[6.83, 9.33, 1.07], [9.87, 10.68, 1.24], [0.17, 8.22, 0.68], [10.35, 3.75, 7.68], [9.72, 2.77, 2.22], [10.65, 8.64, 4.75], [1.65, 2.64, 2.24], [3.72, 0.62, 3.95], [5.74, 3.62, 0.34], [5.25, 4.03, 6.08], [9.15, 0.75, 9.59], [9.83, 6.12, 4.44], [5.38, 6.47, 5.71], [5.27, 3.98, 8.71], [1.97, 8.71, 9.52], [1.69, 7.91, 6.62], [10.43, 8.23, 8.35], [8.24, 6.79, 6.46], [2.45, 5.21, 2.02], [7.35, 6.56, 3.61], [6.86, 9.38, 8.36], [8.43, 3.56, 10.49], [1.71, 2.19, 7.39], [6.41, 1.34, 8.97], [9.99, 3.58, 4.76], [3.74, 7.4, 8.08], [4.18, 1.81, 1.29], [4.48, 1.62, 7.29], [7.54, 1.24, 0.93], [7.17, 4.0, 2.66], [0.75, 5.85, 10.06], [8.68, 8.82, 10.05], [0.29, 5.95, 6.79], [6.16, 6.58, 8.77], [3.05, 7.5, 4.52], [10.46, 0.79, 6.01], [4.63, 7.24, 0.79], [9.03, 0.84, 3.83], [7.57, 4.27, 7.79], [4.95, 5.99, 3.03], [0.6, 10.7, 8.45], [8.89, 9.31, 6.54], [4.61, 9.86, 9.73], [1.91, 2.45, 4.74], [6.35, 0.74, 3.02], [7.66, 4.46, 5.08], [2.21, 10.27, 6.33], [6.47, 1.08, 5.7], [2.95, 3.94, 10.36], [0.99, 0.18, 3.23], [8.82, 6.15, 9.14], [10.14, 5.27, 1.58], [1.17, 7.19, 2.93], [7.57, 6.28, 0.67], [2.52, 9.24, 2.05], [2.14, 4.95, 4.94], [1.96, 0.28, 0.13], [5.05, 8.65, 3.09], [8.43, 1.85, 7.13], [4.83, 3.46, 3.63], [4.86, 9.67, 6.17], [7.42, 9.53, 4.36], [2.74, 5.19, 7.73], [9.04, 8.5, 2.66], [0.25, 2.63, 10.33]], "Te": [[2.79, 10.39, 9.25], [4.35, 2.74, 10.04]], "Zn": [[4.8, 7.85, 9.68], [1.51, 4.04, 6.76], [5.4, 10.58, 7.76], [3.64, 8.25, 6.2]], "Zr": [[0.39, 8.99, 2.62], [6.4, 2.57, 7.2], [2.86, 3.85, 3.46], [1.23, 4.31, 0.63], [8.63, 7.83, 4.7], [10.39, 1.82, 7.93], [7.22, 10.49, 10.03], [5.99, 2.5, 2.15], [9.18, 4.88, 6.5], [10.52, 9.74, 10.1], [3.27, 7.35, 2.54], [2.69, 0.55, 2.16], [0.37, 9.5, 6.69], [8.36, 0.4, 5.68], [1.15, 6.72, 4.97], [5.37, 10.17, 4.32], [6.3, 7.39, 1.9], [4.72, 5.61, 7.46], [7.08, 4.94, 9.68], [1.59, 6.81, 8.35], [8.98, 4.63, 3.25], [9.62, 6.69, 0.23], [2.96, 1.29, 6.05], [8.07, 10.38, 2.39], [8.26, 7.92, 8.14], [0.1, 1.93, 3.86]]}}, "density": {"method": "The volume that VASP's r²SCAN+rVV10 gave after the learned potential's quench.", "known_error": "It was 4% from the measured density (root mean square) in 45 oxide glasses and dense films.", "g_per_cm3": 5.55}, "thermal_conductivity": {"method": "Calculated by the harmonic theory of Allen and Feldman, in r²SCAN+rVV10 without spin, by our plane-wave PAW DFT code. That relaxed the cell's atoms again at its volume, to 0.003 eV/Å, and found its force constants by perturbation theory, at 500 eV and Γ. They were interpolated to 4×4×4 wavevectors, with the long-ranged forces of the Born charges. A mode's diffusivity sums its couplings to the others by the heat flux, and we gave that sum's delta function a Gaussian's standard deviation of 1.1 meV, which is four spacings of the lower half of the modes. The modes have Bose–Einstein statistics, and the structure is frozen at every temperature. Anharmonicity, the long free paths of sound waves, any electrons' heat and a film's interfaces are left out.", "known_error": "It usually reads low, and it failed its check on films. For about 55 bulk oxide glasses at room temperature, it gave a median 0.8 of the measured value, and 0.65 to 1.1 for eight in ten. About a quarter of those were measured as diffusivities, which we multiplied by our own heat capacities. For 19 oxide and nitride films the median was 0.8 too, but that range was 0.5 to 1.6, and it predicted the changes between one laboratory's films no better than assuming none. In–Zn and In–Ga–Zn oxides read 0.45 to 0.75, and no oxide of Hf or Zr could be checked. Other temperatures are nearly unchecked, and the cold values can be much lower still, as Si₃N₄'s was at 100 K.", "at_300_k_w_per_m_k": 1.01, "along_x_y_and_z_at_300_k_w_per_m_k": [1.1, 0.933, 0.987], "by_temperature_w_per_m_k": {"100 K": 0.49, "150 K": 0.695, "200 K": 0.839, "250 K": 0.939, "300 K": 1.01, "400 K": 1.09, "500 K": 1.14, "600 K": 1.17}}, "dielectric_response": {"method": "Perturbation theory in r²SCAN+rVV10 by our DFT code, on a shifted 2×2×2 mesh, with the ions' part from the harmonic modes at Γ. One soft mode can dominate that part in a cell.", "known_error": "These weren't themselves checked against measurements. In 356 oxide cells both constants were a median 2% above those of a method in VASP, whose static constant erred by about 25% against measured oxides. That one was 1.6 to 1.8 times too high for five of nine films with much La or Zr, and only 0.4 to 0.6 of the four highest measured constants, those of Nb₂O₅, SrTa₂O₆, LaLuO₃ and a bismuth borate.", "electronic_dielectric_constant": 4.76, "static_dielectric_constant": 24.9, "mean_born_charges_e": {"Nb": 5.82, "O": -2.55, "Te": 4.42, "Zn": 2.32, "Zr": 5.23}}, "run_times": ["r²SCAN+rVV10 relaxation, perturbation theory with a field and Allen–Feldman sums in our DFT code (99 atoms): 597 s on 16 vCPUs (AMD EPYC)."]}